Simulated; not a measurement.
{"material": "amorphous SiO₂/largely crystalline HfO₂ with an oxide layer of 50% Be and 50% Tm", "family": "dipole layers between amorphous silica and largely crystalline hafnia", "design": {"dopant": "Be", "codopant": "Tm", "share": 50}, "added_cations_1e14_per_cm2": {"Be": 3.63, "Tm": 3.63}, "method": "Learned potentials made this structure. NEP89 quenched the two films, and PET-MAD relaxed them, and then, with every mass set to 25 u, melted the middle of the stack at 5000 K, held it at 3200 K for 4.5 ps, cooled it to 1400 K in 9 ps and then to 100 K, and relaxed it. r²SCAN in our DFT code at 500 eV (PAW, Γ point, dipole correction) then relaxed it for up to 12 steps, towards 0.12 eV/Å. Atoms tagged 0 stayed where the potentials put them, and those tagged 2 moved as one body. The undoped stacks' and crystalline oxides' values were calculated beforehand in our DFT code, with the same PAW files. A threshold shift is the vacuum step of a blank, which is the same stack with a layer of HfO₂, less this stack's. The learned potential is poor for open 4f shells, so it melted Lu in place of Tm, and only the DFT relaxation tells the two apart. There Tm is trivalent, with its 4f electrons held in the core, so their levels are left out of the gap.", "check_against_measurements": "This method missed its check: for six elements, differences between mean shifts were 0.32 V off, where 0.25 was allowed and predicting no change gives 0.44. That supports a large change's direction, and not its size. The other quantities are unchecked. No measured shift was compared for Be. No measured shift was compared for Tm.", "limits": "There is no silicon channel, gate metal or fixed charge, and the layer was put at the interface by hand. The potentials have no explicit long-range electrostatics. PET-MAD's energies favour large dipoles more than r²SCAN's do, so it probably exaggerates differences between layers. The slab's free faces can set its gap. The melt's height is fixed by an assumed volume for each oxide, which the added thickness mostly repeats.", "note": "This is one small glass. Its step scatters from glass to glass by 0.6 to 1.2 V, depending on the layer, so only the mean of many is a prediction. A state's shares are as our DFT code divides it among the atoms, and another division would give other shares.", "caution": "Some of these results are doubtful; see the notes after them.", "zero_of_the_shifts": "The blank only adds HfO₂ to HfO₂, which should shift nothing, yet its vacuum step lies 0.26 ± 0.05 V from that of the stack with no layer, for an unknown cause. So the zero of these shifts is unsure by about that much, and those from the blank were mostly more negative than the measured ones. This layer's mean shift is negative from the blank and positive from the stack with no layer, so the calculation doesn't show which way it moves a threshold.", "threshold_shift_of_all_cells_V": {"mean": -0.06, "standard_error": 0.083, "cells": 127, "mean_from_the_stack_with_no_layer": 0.203}, "r2SCAN": {"vacuum_step_hafnia_less_silica_eV": -2.688, "slab_gap_eV": 3.581, "highest_filled_state_shares": {"O": 0.93, "Si": 0.01, "Hf": 0.03, "Be": 0.0, "Tm": 0.02}, "lowest_empty_state_shares": {"O": 0.4, "Si": 0.0, "Hf": 0.6, "Be": 0.0, "Tm": 0.0}, "threshold_shift_V": 1.398, "largest_force_left_eV_per_angstrom": 0.085, "dopants": {"Be": {"effective_coordination_number": 2.83, "oxygen_bond_angstrom": 1.534, "share_of_its_oxygens_on_Si": 0.45, "share_of_its_oxygens_on_Hf": 0.73}, "Tm": {"effective_coordination_number": 5.11, "oxygen_bond_angstrom": 2.215, "share_of_its_oxygens_on_Si": 0.47, "share_of_its_oxygens_on_Hf": 0.63}}, "Si_O_Si_bridges": 39, "oxygens_on_one_Si": 18, "O_O_bonds": 0}, "structure_from_the_learned_potentials": {"cell_angstrom": [10.5, 10.5, 29.0], "elements": "O Si O Si O O O Si Si Si Si O O O O O O O Si O O O O O O O O Si Si O O O Si Si Si Si O O O O O Si O Si Si O O Si O O O Si Si Si O O Si O O O O O O O O O O Si Si O O Si O O O Hf Hf O O O O Hf Hf O O Hf O O O Hf Hf O Hf O O O O O O Hf Hf Hf O Hf Hf O O O O O O O O O Hf Hf Hf O O O O Hf Hf O O O Hf O O Hf O Hf Hf O Hf O O O O Hf O O O O O O O O Be Be O Tm O O O Tm Tm O Be O Tm Be", "tags": "000111001000100001110011001000101100001100001110000111111100111110111110122111221122221221111121112222111211111111122221222222111121212122122222111111111111111111", "positions_angstrom": [[5.39, 8.342, 6.118], [2.246, 3.444, 6.202], [2.34, 6.485, 8.186], [3.58, 9.018, 11.114], [9.322, 5.13, 11.16], [5.362, 4.794, 17.268], [1.194, 2.421, 5.484], [0.856, 8.887, 6.701], [7.92, 4.537, 10.379], [4.861, 2.137, 6.817], [2.404, 6.354, 6.557], [0.125, 1.775, 7.81], [9.603, 9.394, 10.883], [1.341, 10.381, 6.263], [5.27, 7.155, 8.434], [6.27, 3.005, 6.829], [5.158, 4.375, 8.677], [3.728, 2.837, 10.724], [2.673, 1.579, 11.09], [3.583, 8.654, 12.678], [3.773, 2.955, 5.91], [7.704, 4.504, 8.712], [6.112, 1.628, 12.412], [4.331, 5.97, 12.044], [3.962, 6.274, 6.188], [1.108, 8.76, 8.298], [2.48, 8.074, 10.382], [6.443, 4.4, 7.681], [5.823, 9.786, 6.732], [7.312, 9.922, 6.143], [7.626, 0.443, 10.609], [1.628, 7.661, 5.962], [6.012, 6.056, 12.312], [7.03, 1.824, 11.115], [0.986, 2.712, 8.79], [5.941, 8.342, 9.289], [6.418, 5.698, 6.689], [5.719, 9.681, 8.361], [3.349, 0.102, 10.861], [7.346, 0.366, 15.748], [4.353, 1.982, 8.368], [0.433, 1.247, 6.306], [5.031, 0.62, 6.258], [8.786, 10.09, 6.696], [8.609, 0.393, 14.637], [5.048, 8.592, 10.591], [5.69, 9.575, 13.995], [1.553, 7.498, 9.2], [9.752, 8.802, 6.433], [9.444, 0.815, 5.844], [1.853, 4.984, 5.867], [2.859, 5.337, 12.512], [0.343, 5.147, 10.477], [5.414, 3.18, 16.944], [2.064, 1.713, 12.541], [3.398, 4.112, 13.457], [4.351, 8.564, 14.097], [6.207, 2.501, 9.942], [0.121, 3.906, 9.437], [8.699, 10.322, 8.311], [7.514, 8.38, 9.654], [6.717, 5.449, 10.944], [6.607, 7.519, 12.621], [0.357, 6.609, 9.802], [1.54, 1.758, 9.942], [2.088, 3.343, 7.801], [1.724, 4.948, 11.336], [8.444, 9.747, 9.841], [4.76, 3.015, 9.503], [8.085, 3.112, 11.3], [4.675, 7.133, 14.713], [5.295, 6.881, 6.832], [3.021, 8.9, 18.438], [7.76, 0.566, 23.511], [7.431, 9.316, 21.698], [4.896, 5.669, 19.262], [4.874, 2.228, 19.438], [0.81, 0.539, 19.871], [10.2, 0.571, 23.46], [4.903, 9.322, 21.502], [0.413, 9.206, 13.316], [2.28, 4.175, 18.008], [1.069, 4.066, 21.987], [2.508, 4.064, 23.513], [4.95, 7.57, 23.46], [8.905, 5.816, 23.087], [5.811, 3.068, 15.395], [7.759, 4.066, 23.515], [2.182, 2.316, 21.699], [0.772, 5.589, 15.024], [9.934, 5.651, 19.351], [3.123, 6.167, 18.387], [5.997, 1.245, 14.299], [3.698, 3.963, 19.542], [2.509, 0.565, 23.513], [6.202, 0.535, 19.846], [1.961, 0.69, 15.816], [9.021, 0.925, 18.77], [7.432, 2.317, 21.7], [3.654, 5.815, 23.088], [3.655, 9.314, 23.087], [6.319, 4.067, 21.988], [0.9, 4.154, 19.869], [1.002, 9.398, 15.099], [9.88, 9.526, 19.29], [2.181, 9.316, 21.698], [3.24, 9.267, 15.088], [5.537, 7.53, 19.732], [8.07, 6.018, 18.99], [8.905, 3.764, 19.2], [8.294, 9.741, 13.437], [6.387, 2.282, 17.895], [3.626, 0.718, 19.5], [1.152, 2.463, 17.939], [10.272, 2.354, 19.4], [1.068, 0.566, 21.987], [8.905, 2.316, 23.088], [10.2, 4.071, 23.457], [10.154, 2.323, 21.503], [0.438, 7.557, 19.617], [7.76, 7.566, 23.512], [1.069, 7.566, 21.985], [8.905, 9.316, 23.087], [2.509, 7.564, 23.511], [10.153, 9.325, 21.501], [10.153, 5.825, 21.502], [4.745, 9.393, 19.325], [0.595, 9.395, 17.699], [8.174, 9.078, 18.492], [1.655, 7.536, 17.891], [2.182, 5.814, 21.698], [7.247, 0.222, 17.854], [6.319, 7.566, 21.987], [5.492, 9.88, 17.599], [6.318, 0.565, 21.986], [6.42, 5.012, 13.509], [7.432, 5.815, 21.701], [10.2, 7.571, 23.458], [1.176, 7.533, 15.923], [3.654, 2.315, 23.089], [4.904, 2.322, 21.504], [4.949, 4.07, 23.46], [4.95, 0.567, 23.459], [4.903, 5.824, 21.503], [2.469, 4.455, 16.003], [6.255, 4.143, 19.846], [3.952, 2.578, 17.448], [8.289, 1.884, 14.039], [7.617, 4.576, 19.202], [6.935, 8.835, 13.282], [1.956, 6.22, 13.545], [2.153, 2.594, 14.396], [4.094, 1.323, 14.607], [9.916, 0.068, 15.457], [9.421, 5.771, 14.501], [2.099, 0.491, 18.02], [8.829, 4.043, 13.509], [0.612, 5.6, 17.665], [3.316, 0.259, 15.268], [0.351, 3.699, 14.231], [4.736, 5.095, 14.898], [9.706, 9.378, 12.402]]}, "structure_after_r2SCAN": {"cell_angstrom": [10.5, 10.5, 29.0], "elements": "O Si O Si O O O Si Si Si Si O O O O O O O Si O O O O O O O O Si Si O O O Si Si Si Si O O O O O Si O Si Si O O Si O O O Si Si Si O O Si O O O O O O O O O O Si Si O O Si O O O Hf Hf O O O O Hf Hf O O Hf O O O Hf Hf O Hf O O O O O O Hf Hf Hf O Hf Hf O O O O O O O O O Hf Hf Hf O O O O Hf Hf O O O Hf O O Hf O Hf Hf O Hf O O O O Hf O O O O O O O O Be Be O Tm O O O Tm Tm O Be O Tm Be", "tags": "000111001000100001110011001000101100001100001110000111111100111110111110122111221122221221111121112222111211111111122221222222111121212122122222111111111111111111", "positions_angstrom": [[5.39, 8.342, 6.118], [2.246, 3.444, 6.202], [2.34, 6.485, 8.186], [3.582, 9.0, 11.096], [9.293, 5.132, 11.132], [5.181, 4.65, 17.146], [1.194, 2.421, 5.484], [0.856, 8.887, 6.701], [7.909, 4.515, 10.36], [4.861, 2.137, 6.817], [2.404, 6.354, 6.557], [0.125, 1.775, 7.81], [9.602, 9.353, 10.842], [1.341, 10.381, 6.263], [5.27, 7.155, 8.434], [6.27, 3.005, 6.829], [5.158, 4.375, 8.677], [3.741, 2.813, 10.724], [2.684, 1.547, 11.049], [3.518, 8.603, 12.651], [3.773, 2.955, 5.91], [7.704, 4.504, 8.712], [6.055, 1.608, 12.332], [4.305, 5.914, 12.076], [3.962, 6.274, 6.188], [1.108, 8.76, 8.298], [2.488, 8.06, 10.369], [6.443, 4.4, 7.681], [5.823, 9.786, 6.732], [7.312, 9.922, 6.143], [7.627, 0.413, 10.606], [1.628, 7.661, 5.962], [5.988, 5.998, 12.277], [7.022, 1.799, 11.068], [0.986, 2.712, 8.79], [5.941, 8.342, 9.289], [6.418, 5.698, 6.689], [5.719, 9.681, 8.361], [3.386, 0.084, 10.838], [7.229, 0.274, 15.648], [4.353, 1.982, 8.368], [0.433, 1.247, 6.306], [5.031, 0.62, 6.258], [8.786, 10.09, 6.696], [8.515, 0.316, 14.563], [5.062, 8.58, 10.605], [5.609, 9.5, 13.93], [1.553, 7.498, 9.2], [9.752, 8.802, 6.433], [9.444, 0.815, 5.844], [1.853, 4.984, 5.867], [2.808, 5.28, 12.474], [0.316, 5.156, 10.451], [5.243, 3.037, 16.799], [2.02, 1.63, 12.48], [3.323, 4.024, 13.389], [4.27, 8.496, 14.071], [6.223, 2.487, 9.89], [0.121, 3.906, 9.437], [8.699, 10.322, 8.311], [7.514, 8.358, 9.636], [6.677, 5.389, 10.916], [6.594, 7.445, 12.587], [0.338, 6.62, 9.789], [1.554, 1.739, 9.912], [2.088, 3.343, 7.801], [1.711, 4.935, 11.276], [8.441, 9.724, 9.817], [4.765, 3.011, 9.495], [8.073, 3.088, 11.284], [4.631, 7.085, 14.703], [5.295, 6.881, 6.832], [2.824, 8.753, 18.321], [7.516, 0.411, 23.347], [7.188, 9.161, 21.533], [4.707, 5.527, 19.096], [4.677, 2.079, 19.275], [0.603, 0.398, 19.715], [9.956, 0.416, 23.296], [4.659, 9.168, 21.337], [0.318, 9.076, 13.258], [2.079, 4.033, 17.884], [0.825, 3.911, 21.822], [2.265, 3.91, 23.349], [4.706, 7.416, 23.295], [8.661, 5.661, 22.922], [5.701, 2.966, 15.273], [7.516, 3.911, 23.351], [1.938, 2.161, 21.534], [0.656, 5.486, 14.952], [9.698, 5.499, 19.174], [2.926, 6.018, 18.271], [5.882, 1.142, 14.184], [3.503, 3.815, 19.398], [2.266, 0.41, 23.348], [6.003, 0.378, 19.69], [1.822, 0.61, 15.684], [8.81, 0.762, 18.632], [7.188, 2.163, 21.535], [3.41, 5.661, 22.923], [3.411, 9.16, 22.922], [6.075, 3.913, 21.824], [0.672, 4.01, 19.716], [0.891, 9.282, 15.021], [9.681, 9.372, 19.123], [1.938, 9.161, 21.534], [3.138, 9.179, 15.055], [5.353, 7.383, 19.597], [7.842, 5.846, 18.778], [8.687, 3.604, 19.026], [8.209, 9.677, 13.36], [6.201, 2.129, 17.753], [3.441, 0.569, 19.352], [0.949, 2.323, 17.795], [10.056, 2.201, 19.23], [0.824, 0.411, 21.823], [8.662, 2.162, 22.924], [9.956, 3.917, 23.292], [9.91, 2.168, 21.338], [0.214, 7.402, 19.481], [7.516, 7.411, 23.348], [0.826, 7.412, 21.82], [8.661, 9.161, 22.923], [2.265, 7.41, 23.346], [9.91, 9.17, 21.337], [9.909, 5.67, 21.337], [4.552, 9.237, 19.161], [0.411, 9.251, 17.554], [7.985, 8.913, 18.326], [1.47, 7.392, 17.782], [1.938, 5.66, 21.534], [7.057, 0.061, 17.711], [6.075, 7.411, 21.822], [5.308, 9.71, 17.438], [6.075, 0.411, 21.822], [6.399, 4.942, 13.465], [7.188, 5.66, 21.536], [9.957, 7.416, 23.293], [1.072, 7.41, 15.826], [3.411, 2.16, 22.924], [4.66, 2.167, 21.34], [4.706, 3.915, 23.295], [4.706, 0.413, 23.294], [4.659, 5.67, 21.339], [2.299, 4.323, 15.907], [6.052, 3.984, 19.694], [3.775, 2.439, 17.298], [8.219, 1.811, 13.986], [7.398, 4.406, 19.016], [6.862, 8.77, 13.23], [1.901, 6.14, 13.516], [2.043, 2.516, 14.324], [3.991, 1.222, 14.527], [9.802, -0.036, 15.396], [9.291, 5.687, 14.535], [1.916, 0.352, 17.879], [8.694, 3.988, 13.474], [0.413, 5.46, 17.513], [3.179, 0.174, 15.16], [0.25, 3.645, 14.077], [4.675, 5.031, 14.787], [9.62, 9.302, 12.35]]}, "notes_on_the_results": {"known_limit": "Where our DFT code holds a lanthanide's 4f shell in the core, it uses pslibrary's PAW files with an added f projector. That projector was set by agreement with VASP, so a repeat in VASP isn't wholly independent. "}, "run_times": ["melt and quench of 2 cells with the learned potential PET-MAD, 64 runs (162 atoms): 2,083 to 5,245 s each on 4 vCPUs (AMD EPYC, Intel Xeon).", "r²SCAN relaxation in our DFT code, 128 runs (162 atoms): 116 to 1,040 s each on 16 vCPUs (AMD EPYC, Intel Xeon).", "HSE06 single point in our DFT code, 4 runs (162 atoms): 441 to 1,067 s each on 16 vCPUs (AMD EPYC, Intel Xeon)."]}